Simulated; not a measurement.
{"reaction": "GeMe3(NH2) → GeMe3 + NH2", "what": "Loss of NH2 from aminotrimethylgermane as a radical, in the gas", "ligands": {"Me": "methyl", "NH2": "amido"}, "about": "Each species is calculated as one uncharged molecule in vacuum, in its lowest form found, whatever its form in a real solid, liquid or vapour. Molecules are chosen to fill series, and some have never been made.", "series": ["Loss of NH2 from MMe3(NH2) as a radical, in the gas", "Loss of X from GeMe3X as a radical, in the gas", "Loss of NH2 from Ge(NH2)Z3 as a radical, in the gas", "Loss of NH2 from Ge(NH2)ₙMe₄₋ₙ as a radical, in the gas"], "method": {"program": "The DFT code, in Gaussian basis sets, with all electrons and scalar relativity (X2C).", "structures": "Shapes, conformers and spins were searched with the learned potential OrbMol-v2. The lowest few of each spin were then relaxed in PBE0-D3(BJ), which also gave the harmonic vibrations. That used x2c-TZVPPall on C and H, and the energies' basis on other atoms.", "energies": "Single points on those structures, each with a search for lower electronic states, in x2c-TZVPPall (quadruple zeta from K on) with added diffuse functions, and with no counterpoise correction. Open shells are unrestricted, and so is a singlet where that lowers it. Each species has the spin that is lowest in ωB97M-V, which is the main method. ωB97M(2) is a double hybrid.", "CCSD(T)": "On restricted Hartree–Fock orbitals, in x2c-TZVPPall, plus MP2's change on going to x2c-QZVPPall with added diffuse functions. Hf to Hg instead have cc-pwCVTZ-PP and cc-pwCVQZ-PP, with core potentials. The valence is correlated, with any shells just under it, and the rest is frozen. It isn't extrapolated to a complete basis.", "thermal_terms": "An ideal gas at 1 bar, of rigid rotors with PBE0-D3(BJ)'s unscaled harmonic vibrations. The entropy of modes under about 100 cm⁻¹ is damped by Grimme's formula. Only one conformer counts, so entropies and free energies of floppy molecules are rough. All the methods share these terms, and the spin–orbit shift.", "charges_and_bond_orders": "Intrinsic charges and spin populations come from the DFT code's own form of intrinsic atomic orbitals, and bond orders are Wiberg–Mayer indices in similar orbitals.", "spin_orbit_coupling": "Only degenerate radicals' first-order lowering is counted, from their PBE0 orbitals, or for a free atom from the DFT code's built-in PBE atom."}, "check_against_measurements": "This reaction counts as unchecked, as the check had too few cases like it. On 36 measured main-group bond enthalpies (nearly all to H, halogens or alkyls, and none of them to Ga or In), ωB97M-V is off by a mean of 10 kJ/mol (3.1%), and passes the marks that were set beforehand.", "check_of_the_search": "Of 139 random reactions that were searched again, with 2.5 times the effort and other random starts, 0 of 263 species and 2 of 32 saddles came out over 4 kJ/mol lower. The largest fall in a barrier was 41 kJ/mol (13%). The reaction enthalpies moved by a mean of 0.1 kJ/mol (0.04%). That leaves out 1 whose repeat hadn't ended.", "products_less_reactants": {"enthalpy_at_298_K_kJ_per_mol": {"ωB97M-V": 370.5, "PBE0-D3(BJ)": 359.3, "r²SCAN-D4": 348.6, "ωB97M(2)": 378.6, "CCSD(T)": 373.7}, "agreement": "The 5 values agree on its sign. They span 30 kJ/mol, or 8% of ωB97M-V's.", "its_parts_kJ_per_mol": {"ωB97M-V electronic energy": 385.9, "spin–orbit shift": 0.0, "PBE0-D3(BJ) zero-point energy": -20.1, "heating to 298 K": 4.7}, "PBE0-D3(BJ)_entropy_at_298_K_J_per_mol_K": 155, "ωB97M-V_Gibbs_energy_at_1_bar_kJ_per_mol": {"298 K": 324, "500 K": 293, "700 K": 262}, "D3(BJ)_dispersion's_part_of_PBE0's_value_kJ_per_mol": 6.5}, "the_broken_bond_in_PBE0-D3(BJ)": {"ligand": "NH2", "distances_Å": {"Ge–N": 1.85}, "bond_order": 0.88, "relaxed_force_constant_N_per_m": 302, "ligand's_intrinsic_charge_e": -0.35, "ligand's_Bader_charge_e": -0.57, "electronic_energy_to_part_the_unrelaxed_fragments_kJ_per_mol": 377, "their_relaxation_afterwards_kJ_per_mol": {"the rest": -1, "the ligand": -2}}, "ceilings_on_the_rate": {"method": "A rough ceiling, as no path was searched: the equilibrium constant, times the rate at which the two products would rejoin if every collision of hard spheres 5 Å across did so, and at most kT/h. A barrier to rejoining, a change of spin or the need to line up makes the real rate lower, perhaps by powers of ten. It's the forward rate alone, in the high-pressure limit, so a small molecule at a reactor's pressure can be far slower, and a surface far faster. The rates aren't checked against measurements, and an error of 10 kJ/mol changes one 8-fold at 300 °C. The methods share their entropies, whose error can be tenfold too, and isn't in the spread.", "200 °C": {"log10_of_the_rate_per_s": {"ωB97M-V": -22.8, "PBE0-D3(BJ)": -21.5, "r²SCAN-D4": -20.4, "ωB97M(2)": -23.7, "CCSD(T)": -23.1}, "spread_across_methods_in_powers_of_ten": 3.3, "in_ωB97M-V": {"set_by": "the products' parting", "ΔH_kJ_per_mol": 370, "log10_of_the_prefactor_of_exp(−ΔH/RT)_per_s": 18.1}}, "300 °C": {"log10_of_the_rate_per_s": {"ωB97M-V": -15.7, "PBE0-D3(BJ)": -14.7, "r²SCAN-D4": -13.7, "ωB97M(2)": -16.4, "CCSD(T)": -16.0}, "spread_across_methods_in_powers_of_ten": 2.7, "in_ωB97M-V": {"set_by": "the products' parting", "ΔH_kJ_per_mol": 369, "log10_of_the_prefactor_of_exp(−ΔH/RT)_per_s": 17.9}}, "400 °C": {"log10_of_the_rate_per_s": {"ωB97M-V": -10.7, "PBE0-D3(BJ)": -9.9, "r²SCAN-D4": -9.0, "ωB97M(2)": -11.4, "CCSD(T)": -11.0}, "spread_across_methods_in_powers_of_ten": 2.3, "in_ωB97M-V": {"set_by": "the products' parting", "ΔH_kJ_per_mol": 368, "log10_of_the_prefactor_of_exp(−ΔH/RT)_per_s": 17.8}}}, "species": [{"species": "GeMe3(NH2)", "name": "aminotrimethylgermane", "formula": "C3H11GeN", "spin": "singlet", "starts_relaxed": {"by the learned potential": 24, "by DFT, until clearly higher": 1}, "in_PBE0-D3(BJ)": {"bonds_to_the_centre": [{"ligand": "Me", "count": 2, "distances_Å": {"Ge–C": 1.944}, "bond_order": 0.9, "relaxed_force_constant_N_per_m": 264, "ligand's_intrinsic_charge_e": -0.25}, {"ligand": "Me", "count": 1, "distances_Å": {"Ge–C": 1.955}, "bond_order": 0.86, "relaxed_force_constant_N_per_m": 250, "ligand's_intrinsic_charge_e": -0.28}, {"ligand": "NH2", "count": 1, "distances_Å": {"Ge–N": 1.85}, "bond_order": 0.88, "relaxed_force_constant_N_per_m": 302, "ligand's_intrinsic_charge_e": -0.35}], "angles_degrees": {"C–Ge–C": [110, 112], "C–Ge–N": [106, 113]}, "centre's_charge_e": {"intrinsic": 1.14, "Bader": 1.76}, "dipole_moment_D": 1.03, "highest_filled_level_eV": -6.87, "orbital_gap_eV": 6.52, "zero_point_energy_kJ_per_mol": 355.6, "entropy_at_298_K_J_per_mol_K": 394, "strongest_harmonic_infrared_bands_[cm⁻¹,km/mol]": [[563, 80], [577, 75], [605, 42], [839, 115], [3143, 43]], "atoms_Å": "Ge 0.000 0.000 0.000; C 0.368 0.158 1.902; H -0.515 -0.117 2.478; H 1.189 -0.502 2.189; H 0.649 1.181 2.154; C 1.587 0.491 -1.031; H 1.862 1.530 -0.842; H 1.399 0.374 -2.099; H 2.430 -0.144 -0.756; C -1.513 1.091 -0.546; H -2.397 0.818 0.029; H -1.299 2.149 -0.385; H -1.728 0.944 -1.606; N -0.520 -1.754 -0.271; H -0.788 -1.961 -1.224; H 0.172 -2.436 0.006"}}, {"species": "GeMe3", "name": "trimethylgermanium", "formula": "C3H9Ge", "spin": "doublet", "⟨S²⟩_in_ωB97M-V": 0.751, "starts_relaxed": {"by the learned potential": 16, "by DFT, until clearly higher": 1}, "in_PBE0-D3(BJ)": {"bonds_to_the_centre": [{"ligand": "Me", "count": 3, "distances_Å": {"Ge–C": 1.962}, "bond_order": 0.94, "relaxed_force_constant_N_per_m": 238, "ligand's_intrinsic_charge_e": -0.24}], "angles_degrees": {"C–Ge–C": [110]}, "centre's_charge_e": {"intrinsic": 0.71, "Bader": 1.12}, "centre's_intrinsic_spin_population": 0.85, "dipole_moment_D": 0.63, "highest_filled_level_eV": -5.24, "orbital_gap_eV": 3.33, "zero_point_energy_kJ_per_mol": 285.1, "entropy_at_298_K_J_per_mol_K": 354, "strongest_harmonic_infrared_bands_[cm⁻¹,km/mol]": [[592, 64], [840, 120], [3043, 33], [3132, 24], [3158, 20]], "atoms_Å": "Ge 0.000 0.000 0.000; C 1.305 0.403 -1.408; H 0.815 0.469 -2.379; H 1.784 1.363 -1.193; H 2.074 -0.368 -1.454; C -1.364 1.409 0.058; H -0.885 2.368 0.274; H -2.096 1.201 0.838; H -1.881 1.484 -0.898; C 0.912 -0.106 1.733; H 1.391 0.853 1.950; H 1.676 -0.882 1.718; H 0.201 -0.328 2.529"}}, {"species": "NH2", "name": "aminyl radical", "formula": "H2N", "smiles": "[NH2]", "spin": "doublet", "⟨S²⟩_in_ωB97M-V": 0.753}], "run_times": ["search over shapes, conformers and spins, with the learned potential OrbMol-v2, 3 runs (3 to 16 atoms): 13 to 69 s each on 4 vCPUs (AMD EPYC).", "PBE0-D3(BJ) relaxations and vibrations, in the DFT code (16 atoms): 92 s on 8 vCPUs (AMD EPYC).", "single points in four functionals, with PBE0's charges and bond orders, in the DFT code (16 atoms): 66 s on 8 vCPUs (AMD EPYC).", "PBE0-D3(BJ) relaxations and vibrations, in the DFT code, 2 runs (3 to 13 atoms): 11 to 67 s each on 4 vCPUs (AMD EPYC).", "single points in four functionals, with PBE0's charges and bond orders, in the DFT code, 2 runs (3 to 13 atoms): 13 to 63 s each on 4 vCPUs (AMD EPYC).", "CCSD(T) in a triple-zeta basis, and MP2 in a quadruple-zeta one, in the DFT code, 2 runs (13 to 16 atoms): 72 to 96 s each on 16 vCPUs (AMD EPYC).", "CCSD(T) in a triple-zeta basis, and MP2 in a quadruple-zeta one, in the DFT code (3 atoms): 6 s on 4 vCPUs (AMD EPYC).", "PBE0-D3(BJ) single points of the two unrelaxed fragments, in the DFT code (13 atoms): 8 s on 4 vCPUs (AMD EPYC)."]}